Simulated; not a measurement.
{"formula": "La6US12", "space_group": "R-3", "property": "electric field gradients and quadrupole couplings", "method": {"name": "r²SCAN+rVV10", "program": "dft", "known_error": "In our tests on 74 crystals, 83 quadrupole couplings of various elements lay typically 10% from the measured ones, and within 25% four times in five, though small ones can be far off."}, "notes": ["The gradients are for atoms at rest. Vzz is the tensor's principal value of largest size. A coupling is the size of eQVzz/h, for the isotope's tabulated quadrupole moment Q (Stone, IAEA, INDC(NDS)-0833, 2021). A site's number counts its element's sites in the structure's order. The gradients are calculated with harder PAW data than usual, which can change the gradients at elements other than U by about a tenth.", "Spin–orbit coupling is left out, which can move the gradients at and beside U. In our tests it moved some heavy elements' by next to nothing, and Bi's in Bi₂Se₃ by over half.", "The remaining notes are on the crystal's structure and ground state.", "With spin–orbit coupling a gap in r²SCAN+rVV10 is usually too narrow, so it needn't be nearer the real one than the gap without."], "caution": "Some of these results are doubtful; see the notes after them.", "structure": {"cell": {"a": 12.327, "c": 11.819}, "sites": [["La", "18f", 0.0466, 0.266, 0.6384], ["U", "3a", 0, 0, 0], ["S", "18f", 0.0338, 0.2212, 0.3985], ["S", "18f", 0.0531, 0.1958, 0.8847]], "relaxed_in": "r²SCAN+rVV10", "starting_structure": "a calculated one from the Alexandria database"}, "values": {"sites": {"La": {"Vzz_1e21_V_per_m2": -10.8, "asymmetry": 0.31, "isotope": "139La", "quadrupole_coupling_size_MHz": 53.9, "highest_NQR_line_MHz": 11.4}, "U": {"Vzz_1e21_V_per_m2": 19.7, "asymmetry": 0.0, "Vzz_axis": "along c"}, "S1": {"Vzz_1e21_V_per_m2": -2.17, "asymmetry": 0.86, "isotope": "33S", "quadrupole_coupling_size_MHz": 3.65, "highest_NQR_line_MHz": 2.04}, "S2": {"Vzz_1e21_V_per_m2": -0.78, "asymmetry": 0.8, "isotope": "33S", "quadrupole_coupling_size_MHz": 1.31, "highest_NQR_line_MHz": 0.724}}}, "ground_state": {"method": "r²SCAN+rVV10", "program": "dft", "energy_above_hull_meV_per_atom": 77, "magnetic_order": "none"}, "notes_on_the_results": {"notes": ["Where the asymmetry is near 1, Vzz's sign and axis say little.", "The remaining notes are on the crystal's structure and ground state.", "At its size, the gap in r²SCAN+rVV10 is typically 20 to 40% too narrow, by our tests, and can be under half the real one."]}, "run_times": {"this_property": ["r²SCAN+rVV10 single point with electric field gradients (19 atoms, 100 k-points, 800 eV cutoff): 59 s on 16 vCPUs (AMD EPYC)."]}}